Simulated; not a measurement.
{"subject": "Segregation of Cu to the coincidence interface of Rh(111) with Ti-terminated TiN(111)", "series": ["Guests at the coincidence interface of Rh(111) with Ti-terminated TiN(111), in which the guest changes", "Cu at the interfaces of Rh (fcc), in which the other material or the faces that meet changes"], "method": "Plane-wave PAW r²SCAN, at a cutoff of 510 eV, with no spin–orbit coupling, zero-point energy or entropy. The periodic cell has 187 sites and one guest for every 1.00 nm² of the interface, 10.7 Å from its images. Its size is fixed, and its second interface, whose atoms are held, is 13.2 Å away across the Rh. The learned potential PET-MAD proposed forms at the interface from 27 starts. r²SCAN relaxed 7 of those forms, mostly the likeliest to be lowest. The perfect crystal, in a cell of 108 sites, was searched likewise. The starts had the guest both on sites and in holes, and an atom that it replaces goes to the perfect crystal. A guest beside a vacancy wasn't tried, and a large one may lie lower there. Nor was it tried on the sites of the TiN or inside that, where it may lie lower. Relaxations ran to 0.015 eV/Å, looser than the program's default, on 4 k-points with a Gaussian smearing of 0.25 eV. Each energy is a single point on 25 k-points, at a smearing of 0.15 eV, with a search for lower electronic states, extrapolated to no smearing. In those the program solves a few k-points and interpolates to the rest, which isn't its default, and the search's trials take a coarser mesh. The other cells' meshes are about as dense. The other methods are such single points on r²SCAN's lowest structures, scaled to their own volume of Rh: PBEsol (480 eV, lengths × 0.9943) and RPBE (480 eV, lengths × 1.0142). Neighbours are an element's atoms up to 1.25 times as far as its nearest. A segregation energy is a form's energy less that of the guest's lowest form in the perfect crystal, so a negative one means that the interface binds it. Whether the guest would dissolve or precipitate isn't tested.", "known_errors": "In our tests on 6 cases at interfaces, twice the area moved the lowest segregation energy by 0.04 eV on average (8% of the mean size, and at most 0.11 eV), and the change in the work of separation by 0.07 eV on average (8% of the mean size, and at most 0.18 eV). Harder searches on other potentials found a form over 0.05 eV lower, in the bulk or at the interface, in none of 20 random cases, and on the faces in 4 of 20. None of those tests had a compound wire or SiO2. ", "lab_check": "Too few measurements could be compared to pass or fail our segregation energies at interfaces. Against the only one, a loosely measured enthalpy at Al's interface with Al₂O₃, r²SCAN bound the guest too weakly, by 57% of the measured size.", "clean_interface": {"method": "r²SCAN", "surface_cells_of_wire_and_partner": [16, 13], "angle_between_their_shortest_lattice_vectors_deg": 13.9, "wire_strain_percent": 0, "partner_principal_strains_percent": [-0.4, -0.4], "wire_thickness_A": 13.2, "partner_thickness_A": 9.4, "wire_atoms_in_a_full_layer": 16, "wire_atoms_added_at_the_interface": 0, "wires_outer_layers": [{"atoms": 16, "spacing_from_the_partners_first_layer_A": 2.15}], "pairs_across_the_interface": {"Rh-N": {"shortest_A": 3.32}, "Rh-Ti": {"shortest_A": 2.34, "within_3.62_A": {"pairs_per_nm2": 54.0, "mean_A": 2.91}}}, "work_of_separation_J_m2": 5.56, "work_of_parting_one_layer_within_the_wire_J_m2": 3.4, "found_by": "learned potentials' searches over translations and the number of the wire's atoms, with the lowest forms relaxed in r²SCAN. The orientation and termination were chosen, and the interface was kept sharp."}, "in_the_perfect_crystal": [{"form": "in place of Rh", "r²SCAN": {"site_without_the_guest": {"neighbours": "12 Rh at a mean 2.69 Å", "Voronoi_volume_A3": 13.7}, "guest_to_neighbours_A": {"Rh": [2.68, 2.68, 2.68, 2.68, 2.68, 2.68, 2.68, 2.68, 2.68, 2.68, 2.68, 2.68]}, "guest_Voronoi_volume_A3": 13.6, "largest_move_of_the_host_A": 0.01, "guest_Bader_charge_e": 0.24, "guest_Hirshfeld_moment_muB": 0.0}, "PBEsol": {"guest_Hirshfeld_moment_muB": 0.0}, "RPBE": {"guest_Hirshfeld_moment_muB": 0.0}}], "at_the_interface": [{"form": "in place of Rh, 3.3 Å from the plane", "such_places_per_nm2": 3.0, "r²SCAN": {"site_without_the_guest": {"neighbours": "12 Rh at a mean 2.70 Å", "Voronoi_volume_A3": 13.9}, "guest_to_neighbours_A": {"Rh": [2.66, 2.67, 2.67, 2.67, 2.68, 2.69, 2.7, 2.7, 2.7, 2.7, 2.75, 2.77]}, "guest_Voronoi_volume_A3": 13.9, "largest_move_of_the_host_A": 0.03, "guest_Bader_charge_e": 0.23, "guest_Hirshfeld_moment_muB": 0.0, "segregation_energy_eV": -0.2}, "PBEsol": {"guest_Hirshfeld_moment_muB": 0.0}, "RPBE": {"guest_Hirshfeld_moment_muB": 0.0}}, {"form": "in place of Rh, 3.4 Å from the plane (the tightest site)", "such_places_per_nm2": 1.0, "r²SCAN": {"site_without_the_guest": {"neighbours": "12 Rh at a mean 2.68 Å", "Voronoi_volume_A3": 13.7}, "guest_to_neighbours_A": {"Rh": [2.62, 2.62, 2.62, 2.65, 2.65, 2.66, 2.7, 2.7, 2.7, 2.73, 2.73, 2.73]}, "guest_Voronoi_volume_A3": 13.5, "largest_move_of_the_host_A": 0.05, "guest_Bader_charge_e": 0.22, "guest_Hirshfeld_moment_muB": 0.0, "segregation_energy_eV": -0.19}}, {"form": "in place of Rh, 3.4 Å from the plane", "such_places_per_nm2": 3.0, "r²SCAN": {"site_without_the_guest": {"neighbours": "12 Rh at a mean 2.70 Å", "Voronoi_volume_A3": 13.9}, "guest_to_neighbours_A": {"Rh": [2.61, 2.63, 2.64, 2.68, 2.68, 2.69, 2.71, 2.71, 2.71, 2.74, 2.74, 2.8]}, "guest_Voronoi_volume_A3": 13.8, "largest_move_of_the_host_A": 0.07, "guest_Bader_charge_e": 0.22, "guest_Hirshfeld_moment_muB": 0.0, "segregation_energy_eV": -0.18}}, {"form": "in place of Rh, 3.3 Å from the plane", "such_places_per_nm2": 3.0, "r²SCAN": {"site_without_the_guest": {"neighbours": "12 Rh at a mean 2.70 Å", "Voronoi_volume_A3": 13.9}, "guest_to_neighbours_A": {"Rh": [2.65, 2.67, 2.68, 2.68, 2.68, 2.69, 2.69, 2.69, 2.7, 2.71, 2.72, 2.74]}, "guest_Voronoi_volume_A3": 13.8, "largest_move_of_the_host_A": 0.04, "guest_Bader_charge_e": 0.22, "guest_Hirshfeld_moment_muB": 0.0, "segregation_energy_eV": -0.16}}, {"form": "in place of Rh, 3.3 Å from the plane", "such_places_per_nm2": 3.0, "r²SCAN": {"site_without_the_guest": {"neighbours": "12 Rh at a mean 2.71 Å", "Voronoi_volume_A3": 14.0}, "guest_to_neighbours_A": {"Rh": [2.66, 2.67, 2.67, 2.68, 2.69, 2.69, 2.7, 2.7, 2.71, 2.73, 2.76, 2.77]}, "guest_Voronoi_volume_A3": 14.0, "largest_move_of_the_host_A": 0.05, "guest_Bader_charge_e": 0.22, "guest_Hirshfeld_moment_muB": 0.0, "segregation_energy_eV": -0.16}}, {"form": "in place of Rh, 3.3 Å from the plane", "such_places_per_nm2": 3.0, "r²SCAN": {"site_without_the_guest": {"neighbours": "12 Rh at a mean 2.71 Å", "Voronoi_volume_A3": 14.0}, "guest_to_neighbours_A": {"Rh": [2.66, 2.68, 2.68, 2.69, 2.7, 2.7, 2.71, 2.71, 2.73, 2.73, 2.73, 2.77]}, "guest_Voronoi_volume_A3": 14.0, "largest_move_of_the_host_A": 0.02, "guest_Bader_charge_e": 0.22, "guest_Hirshfeld_moment_muB": 0.0, "segregation_energy_eV": -0.13}}, {"form": "in place of Rh, 1.1 Å from the plane (the roomiest site)", "such_places_per_nm2": 3.0, "r²SCAN": {"site_without_the_guest": {"neighbours": "2 Ti at a mean 2.62 Å, 9 Rh at a mean 2.71 Å and 2 N at a mean 3.71 Å", "Voronoi_volume_A3": 14.2}, "guest_to_neighbours_A": {"Ti": [2.58, 2.87], "Rh": [2.6, 2.6, 2.62, 2.67, 2.69, 2.69, 2.7, 2.7, 2.83], "N": [3.46, 4.11]}, "guest_Voronoi_volume_A3": 14.1, "largest_move_of_the_host_A": 0.06, "guest_Bader_charge_e": -0.08, "guest_Hirshfeld_moment_muB": 0.0, "segregation_energy_eV": 0.13}}], "lowest_form": {"segregation_energy_eV": {"r²SCAN": -0.2, "PBEsol": -0.18, "RPBE": -0.17}, "agreement": "The methods agree on the sign. In r²SCAN, PBEsol and RPBE the interface binds the guest. They span 0.03 eV, or 15% of the largest."}, "cohesion": {"method": "The cell is parted between its two materials by 13 Å of vacuum, with a dipole correction, and relaxed. The change in the work of separation is the guest's energy on the faces less that in its lowest form at the interface (Rice and Wang's measure), so a positive one strengthens it and a negative one embrittles it. This is ideal brittle parting, with no plasticity, and it matters only as far as the guest gathers there. r²SCAN relaxed 4 of the potential's forms on the faces. The two materials stay joined at the cell's second interface.", "lab_check": "This sort missed its lab check, of the sign of a guest's effect on adhesion. With the guest in the lowest form that counted on either face, r²SCAN (in some cases r²SCAN+rVV10) had the right sign in 12 of 13 cases where it lowers a measured adhesion, and in 6 of 11 where it raises one (3 of 11 before we found values on oxides' faces unsound, and stopped counting them). With the guest kept on the wire's face those were 9 of 13 and 9 of 11. Most of the measurements are loose, and a bare face can be far more reactive than a real one.", "doubts": ["Some of these results are doubtful; see the notes after them."], "with_the_guest_on_the_face_of_the_wire": {"form": "in place of Rh, in the outermost plane of the face of Rh", "r²SCAN": {"site_without_the_guest": {"neighbours": "9 Rh at a mean 2.68 Å"}, "guest_to_neighbours_A": {"Rh": [2.67, 2.68, 2.68, 2.69, 2.7, 2.7, 2.7, 2.7, 2.7]}, "largest_move_of_the_host_A": 0.02, "guest_Bader_charge_e": 0.17, "guest_Hirshfeld_moment_muB": 0.02, "change_in_work_function_eV": -0.02, "segregation_energy_eV": -0.39}, "PBEsol": {"guest_Hirshfeld_moment_muB": 0.0}, "RPBE": {"guest_Hirshfeld_moment_muB": 0.0}, "change_in_work_of_separation_eV_per_guest": {"r²SCAN": -0.2, "PBEsol": -0.26, "RPBE": -0.23}}, "with_the_guest_on_the_face_of_the_other_material": {"form": "added, 1.9 Å beyond the outermost plane of the face of TiN", "r²SCAN": {"guest_to_neighbours_A": {"Ti": [2.55, 2.55, 2.56], "N": [3.46, 3.46, 3.46]}, "largest_move_of_the_host_A": 0.02, "guest_Bader_charge_e": -0.75, "guest_Hirshfeld_moment_muB": 0.06, "change_in_work_function_eV": -0.21}, "PBEsol": {"guest_Hirshfeld_moment_muB": 0.1}, "RPBE": {"guest_Hirshfeld_moment_muB": 0.09}}, "notes_on_the_results": {"doubts": ["In r²SCAN, PBEsol and RPBE, on the faces, the cell without the guest is magnetic, and the guest can change its moments.", "The clean Rh parts more easily within itself, so this isn't where the joint would break, and its own atoms may also gain by staying on the other face."]}}, "structure": {"about": "The lowest form at the interface, relaxed in r²SCAN, in Å, from the guest outwards. The interface is normal to z.", "cell": [[10.749, 0.0, 0.0], [-5.375, 9.309, 0.0], [5.375, -3.103, 22.64]], "atoms": "Cu 0.00 0.00 0.00; Rh 2.66 0.00 0.00; Rh 1.31 0.77 -2.20; Rh 1.29 2.34 -0.02; Rh -1.34 -2.32 -0.04; Rh -1.37 2.30 -0.02; Rh -1.28 -0.78 2.24; Rh -0.01 -1.55 -2.21; Rh -2.70 -0.01 -0.01; Rh 1.36 -2.33 -0.04; Rh -1.36 0.76 -2.20; Rh -0.02 1.53 2.28; Rh 1.39 -0.81 2.26; Rh 0.06 -3.13 2.12; Rh -0.04 3.09 -2.20; Rh 2.67 -1.55 -2.21; Rh 2.62 1.62 2.25; Rh -2.71 -1.55 -2.20; Rh -2.76 1.49 2.25; Ti 0.36 -0.11 4.38; Rh 3.96 2.34 -0.03; Rh -2.66 -3.01 2.24; Rh 4.00 0.77 -2.20; Rh -0.04 4.63 0.00; Rh 2.64 3.10 -2.21; Rh -1.42 3.81 2.26; Rh 4.01 -2.35 0.00; Rh 1.32 -0.79 -4.40; Rh -2.72 3.07 -2.21; Rh -0.03 1.54 -4.40; Rh -1.36 -0.77 -4.40; Rh -4.07 2.28 -0.04; Rh 1.32 -3.89 -2.22; Rh -1.37 -3.88 -2.22; Rh -4.06 0.76 -2.21; Rh 4.01 -0.82 2.29; Rh 1.30 3.95 2.26; Rh -4.09 -0.76 2.29; Rh 2.72 -3.20 2.24; Ti -1.64 2.03 4.39; Ti -2.53 -0.84 4.36; Ti 1.21 2.69 4.39; Ti -0.52 -2.97 4.38; Rh 5.33 -0.01 0.00; Rh -2.72 4.60 -0.03; Rh 2.65 1.54 -4.40; Rh -0.02 -3.11 -4.39; Rh -2.72 1.54 -4.40; Ti 2.44 -2.23 4.38; Ti 3.29 0.55 4.38; N -0.87 -1.32 5.56; N -0.03 1.54 5.60; N 2.03 -0.59 5.58; Rh 5.35 -1.56 -2.20; Rh 4.00 -0.79 -4.40; Rh 4.00 -3.89 -2.20; Rh -4.12 3.81 2.13; Rh -1.36 3.86 -4.40; Rh 1.31 3.87 -4.40; Rh 2.68 -3.12 -4.39; Rh -2.71 -3.09 -4.39; Rh -4.06 -0.78 -4.40; Rh -5.51 1.54 2.24; N -2.89 0.82 5.57; Ti -4.53 1.30 4.38; Rh -0.01 -0.01 -6.60; Rh 5.38 -3.09 2.28; Rh -5.41 3.09 -2.22; N 1.19 -3.45 5.52; N 2.87 2.24 5.57; Ti 4.12 3.36 4.38; Ti -1.26 0.34 6.77; Ti 1.70 -5.09 4.38; N -2.07 3.70 5.57; Ti 0.80 -1.79 6.76; Ti 1.63 1.07 6.77; Rh -1.35 -2.30 -6.57; Rh 6.70 -2.32 0.00; Ti 5.35 -1.56 4.40; Rh -4.06 3.86 -4.38; Rh 1.36 -2.36 -6.57; Rh 2.67 -0.03 -6.60; Rh 1.31 2.33 -6.61; Rh -5.40 4.65 -0.08; Rh -1.38 2.30 -6.61; Rh -5.42 1.53 -4.39; Rh -2.73 -0.01 -6.60; N -1.69 -4.23 5.53; N 4.09 -2.74 5.55; N 4.96 0.11 5.55; Ti -0.45 3.21 6.77; Ti -2.10 -2.53 6.76; Rh 5.36 -3.11 -4.40; Ti 4.55 -4.40 4.38; Ti 3.70 -1.07 6.78; Ti -3.32 2.50 6.76; N -4.95 2.98 5.52; Rh 6.68 -3.88 -2.21; N 0.39 -0.13 8.03; Rh -4.09 2.29 -6.56; Rh 4.03 -2.35 -6.59; Rh -4.05 -2.31 -6.59; Rh -0.01 4.66 -6.60; Rh -6.76 3.96 2.13; Ti -0.03 -4.67 6.73; Ti 2.87 -3.94 6.76; Ti 4.54 1.78 6.76; N -2.50 -0.86 8.02; N -1.68 2.01 8.03; Rh -2.69 4.61 -6.57; Rh -5.42 -0.02 -6.59; N -0.44 -3.00 8.00; N 1.21 2.73 8.03; N 2.45 -2.27 8.01; N 3.29 0.59 8.02; Rh -6.76 3.87 -4.39; Rh 0.08 -1.56 -8.85; Rh -1.34 0.75 -8.90; Rh 1.32 0.80 -8.90; N 7.00 -2.06 5.55; Rh 8.01 -4.63 -0.04; N -4.56 1.30 8.01; Ti 7.39 -3.75 4.38; Rh -2.66 -1.51 -8.87; Rh 2.69 -1.64 -8.86; Ti -0.85 -1.33 9.27; Rh -0.06 3.07 -8.90; Ti -0.02 1.54 9.30; Ti 5.75 -3.24 6.78; Ti 6.60 -0.38 6.78; Ti 2.05 -0.60 9.27; N 4.11 3.45 8.00; N 1.63 -5.14 8.00; Rh -5.40 4.65 -6.53; N 6.16 -4.93 5.58; Rh -6.79 2.31 -6.56; Rh -2.76 3.00 -8.85; Ti -2.92 0.81 9.27; N 5.35 -1.56 8.02; Rh -4.14 0.77 -8.86; Ti 1.21 -3.47 9.26; Ti 2.87 2.27 9.27; N 4.51 -4.43 8.02; Rh -1.35 5.35 -8.87; Ti 4.10 -2.75 9.25; Ti 4.95 0.11 9.25; Rh -5.40 -1.56 -8.89; N -1.24 0.32 10.51; N 0.82 -1.81 10.46; N 1.64 1.10 10.51; Rh -5.49 3.12 -8.73; Ti -4.98 2.98 9.26; N -2.08 -2.54 10.45; N -0.48 3.20 10.51; Rh -4.04 5.33 -8.73; Ti -0.90 -1.32 -10.99; Ti -0.03 1.54 -11.01; N 3.70 -1.06 10.48; Ti 2.03 -0.57 -10.98; Rh -6.82 0.78 -8.87; N -3.35 2.48 10.46; Ti 3.27 -5.62 9.27; Ti -2.88 0.81 -10.98; N -0.02 -4.67 10.43; Rh -8.09 4.69 -6.57; N 7.41 -3.72 8.01; N 2.84 -3.95 10.45; N 4.54 1.80 10.45; Ti 7.83 -5.39 6.76; Ti 7.00 -2.05 9.25; Ti -2.07 3.73 -10.99; Ti -3.78 -2.06 -11.00; Ti 0.77 4.38 -10.98; Ti 4.11 -2.72 -11.00; Ti 6.16 -4.90 9.27; Rh -6.68 5.48 -8.73; N 5.74 -3.24 10.48; Ti -4.90 2.94 -10.99; N 6.61 -0.39 10.48; Ti -5.78 0.08 -11.00; Rh -8.14 3.18 -8.85; Ti -4.17 5.93 -10.99; Ti 9.07 -4.20 9.26; Ti -7.86 2.22 -10.99; Rh -9.38 5.49 -8.86; Ti -7.13 5.06 -10.99; N 7.83 -5.36 10.46"}, "run_times": ["relaxations with the learned potential PET-MAD, which propose the guest's sites, 3 runs (108 to 187 atoms): 116 to 242 s each on 16 vCPUs (AMD EPYC).", "r²SCAN relaxation, 3 runs (108 to 109 atoms): 135 to 234 s each on 8 vCPUs (AMD EPYC).", "r²SCAN single point, with a search for lower electronic states, in the DFT code, 6 runs (108 to 187 atoms): 35 to 129 s each on one H200.", "r²SCAN single point, with a search for lower electronic states, in the DFT code, 7 runs (108 to 187 atoms): 511 to 3,321 s each on 16 vCPUs (AMD EPYC, Intel Xeon).", "PBEsol stresses of the perfect crystal, for its lattice, in the DFT code (1 atoms): 6 s on 16 vCPUs (AMD EPYC).", "PBEsol single point, with a search for lower electronic states, in the DFT code, 2 runs (108 to 187 atoms): 254 to 1,114 s each on 16 vCPUs (AMD EPYC).", "PBEsol single point, with a search for lower electronic states, in the DFT code (108 atoms): 25 s on one H100.", "RPBE stresses of the perfect crystal, for its lattice, in the DFT code (1 atoms): 5 s on 16 vCPUs (AMD EPYC).", "RPBE single point, with a search for lower electronic states, in the DFT code, 2 runs (108 to 187 atoms): 332 to 1,143 s each on 16 vCPUs (AMD EPYC).", "RPBE single point, with a search for lower electronic states, in the DFT code, 4 runs (108 to 187 atoms): 24 to 74 s each on one H200.", "r²SCAN relaxation, 4 runs (187 atoms): 13 to 69 s each on one H200.", "r²SCAN relaxation, 8 runs (187 atoms): 226 to 320 s each on 16 vCPUs (AMD EPYC).", "r²SCAN single point, with a search for lower electronic states, in the DFT code, in which at least one calculation stopped for want of memory (187 atoms): 2,464 s on 16 vCPUs (AMD EPYC).", "PBEsol single point, with a search for lower electronic states, in the DFT code, 4 runs (187 atoms): 68 to 82 s each on one H200.", "r²SCAN relaxation (187 atoms): 62 s on one H100.", "r²SCAN relaxation, in which at least one calculation stopped for want of memory, 2 runs: 1,578 to 1,824 s each on 16 vCPUs (Intel Xeon).", "r²SCAN relaxation, 2 runs (188 atoms): 913 to 1,944 s each on 32 vCPUs (AMD EPYC).", "r²SCAN single point, with a search for lower electronic states, in the DFT code (188 atoms): 2,428 s on 32 vCPUs (AMD EPYC).", "RPBE single point, with a search for lower electronic states, in the DFT code, 2 runs (187 to 188 atoms): 60 to 64 s each on one H100.", "PBEsol single point, with a search for lower electronic states, in the DFT code (188 atoms): 2,392 s on 32 vCPUs (Intel Xeon)."]}